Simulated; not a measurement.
{"formula": "Ta3Zn3N", "space_group": "Fd-3m", "property": "pair of antisites", "of": {"defect": "Ta and Zn on each other's sites", "charge": 0}, "method": {"name": "r²SCAN supercell, relaxed in a fixed cell", "program": "dft", "known_error": "It wasn't checked against measurement; in our tests larger cells changed it by up to 0.52 eV, and may change it by more where the two atoms aren't neighbours or leave their sites."}, "notes": ["Two nearby atoms of unlike elements, from among Ta and Zn, were exchanged in a supercell of 56 atoms that repeats every 8.2 Å, and all atoms were relaxed in the fixed cell.", "An element's sites are numbered in the order in which the structure lists them.", "The values leave out spin–orbit coupling."], "structure": {"origin_choice": 2, "cell": {"a": 11.567}, "sites": [["Ta", "48f", 0.4428, 0.125, 0.125], ["Zn", "16c", 0, 0, 0], ["Zn", "32e", 0.2072, 0.2072, 0.2072], ["N", "16d", 0.5, 0.5, 0.5]], "relaxed_in": "r²SCAN", "starting_structure": "a calculated one from the Alexandria database"}, "values": {"energy_to_exchange_two_nearby_atoms_eV": 2.78}, "ground_state": {"method": "r²SCAN", "program": "dft", "energy_above_hull_meV_per_atom": 0, "magnetic_order": "none"}, "notes_on_the_results": {"notes": ["The cheapest pair is Ta–Zn1 (3.03 Å), whose exchange takes 2.78 eV.", "The mean distance to the atoms that were nearest to each site goes from 2.15 to 2.39 Å with Zn on Ta's site (2 N) and from 2.50 to 2.60 Å with Ta on Zn1's site (6 Zn).", "A learned potential (PET-OMat) gave DFT its first guesses, and found no other low minimum by pushing the atoms around this pair, leaving aside any in which it goes back. Also relaxed: Ta–Zn2 (3.04 Å), 0.72 eV higher; Ta–Zn2 (2.75 Å), 0.88 eV higher. That comparison is only on the relaxation's coarser k-points."]}, "run_times": {"this_property": ["The learned potential PET-OMat, relaxations of a supercell with an antisite pair (56 atoms, 3 defect positions): 53 s on 16 vCPUs (AMD EPYC).", "r²SCAN relaxation in a fixed cell, 4 runs (56 atoms, 25 k-points): from 38 s (4 steps) to 3.3 min (7 steps) on 16 vCPUs, summing to 5.6 min.", "r²SCAN single point, 6 runs: from 13 s (28 atoms, 50 k-points) to 3.6 min (56 atoms, 25 k-points, spin-polarised) on 4 vCPUs (Intel Xeon), summing to 16 min.", "r²SCAN single point, 2 runs (56 atoms): 74 s (25 k-points, spin-polarised) and 1.9 min (196 k-points) on 16 vCPUs (AMD EPYC).", "r²SCAN single point (28 atoms, 392 k-points): 7 s on one H100 GPU.", "Together these used 3.7 vCPU-hours and 7 s of an H100.", "Its runs, timed or not, include those on the perfect crystal."]}}